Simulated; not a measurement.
{"formula": "Na3MgHP2O8", "space_group": "P-1", "property": "elastic stiffness", "method": {"name": "r²SCAN, from the stresses under strains of about 1% with the atoms relaxed, at 0 K", "program": "dft", "known_error": "In our tests of r²SCAN on semiconductors and insulators without moments, the bulk modulus was typically 6% from the measured one (167 crystals), and the shear modulus 4%, mostly too high (57)."}, "notes": ["The constants are the independent ones, in Voigt's notation, with x along a and y in the plane of a and b.", "The first three moduli are a polycrystal's, as Hill's means of Reuss's and Voigt's bounds, and they give the sound speeds and the Debye temperature. The hydrostatic bulk modulus is a single crystal's, in the limit of zero pressure. The minimum conductivity is Cahill's estimate of what vibrations alone would carry in the same solid fully disordered, at high temperature, and isn't the crystal's.", "An elastically stable crystal can still have unstable vibrations.", "The remaining notes are on the crystal's structure and ground state.", "The gap in r²SCAN is typically 20 to 30% too narrow, by our tests."], "structure": {"cell": {"a": 5.148, "b": 5.196, "c": 6.806, "alpha": 90.42, "beta": 91.74, "gamma": 117.17}, "sites": [["Na", "1a", 0, 0, 0], ["Na", "2i", 0.3375, 0.7029, 0.713], ["Mg", "1b", 0, 0, 0.5], ["H", "1c", 0, 0.5, 0], ["P", "2i", 0.3384, 0.6451, 0.2568], ["O", "2i", 0.2114, 0.3177, 0.2887], ["O", "2i", 0.2146, 0.783, 0.4006], ["O", "2i", 0.2414, 0.6863, 0.0428], ["O", "2i", 0.3269, 0.2078, 0.7275]], "relaxed_in": "r²SCAN", "starting_structure": "a measured one from the Crystallography Open Database"}, "values": {"bulk_modulus_GPa": 79.2, "shear_modulus_GPa": 46.2, "young_modulus_GPa": 116, "poisson_ratio": 0.26, "elastically_stable": true, "elastic_constants_GPa": {"C11": 133, "C12": 52.3, "C13": 52.7, "C22": 154, "C23": 36.4, "C33": 150, "C44": 39.4, "C55": 47.8, "C66": 50.4, "C14": 4.0, "C15": 7.4, "C16": 5.5, "C24": -1.4, "C25": 6.6, "C26": 6.6, "C34": 6.8, "C35": 8.2, "C36": -2.7, "C45": 4.3, "C46": 4.2, "C56": 6.8}, "density_g_per_cm3": 2.92, "hydrostatic_bulk_modulus_GPa": 78.5, "bulk_modulus_bounds_GPa": [78.5, 79.9], "shear_modulus_bounds_GPa": [45.2, 47.2], "universal_anisotropy_index": 0.24, "bulk_over_shear_modulus": 1.72, "young_moduli_along_x_y_z_GPa": [103, 130, 125], "linear_compressibilities_along_x_y_z_per_TPa": [4.36, 4.1, 4.28], "longitudinal_sound_speed_km_per_s": 6.95, "transverse_sound_speed_km_per_s": 3.98, "mean_sound_speed_km_per_s": 4.42, "debye_temperature_K": 596, "minimum_lattice_thermal_conductivity_W_per_m_K": 1.7}, "ground_state": {"method": "r²SCAN", "program": "dft", "energy_above_hull_meV_per_atom": 0, "magnetic_order": "none"}, "run_times": {"this_property": ["r²SCAN relaxation in a fixed cell for the elastic constants, 13 runs (15 atoms, 144 k-points): from 10 s (2 steps) to 26 s (6 steps) on 16 vCPUs (AMD EPYC), summing to 3.9 min."]}}